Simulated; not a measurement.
{"formula": "Zn3(PO4)2", "space_group": "P2_1/c", "property": "refractive index and optical absorption", "method": {"name": "r²SCAN by independent particles, moved to HSE06's gap, without excitons, local fields, phonons or spin–orbit coupling", "program": "dft", "known_error": "In our tests on 54 crystals with direct gaps over 1.2 eV, it missed the refractive index measured below the gap by 3% on average, while Abbe numbers were about a quarter too high, and absorption near the edge was often only half the measured."}, "notes": ["The remaining notes are on the crystal's structure and ground state.", "The gap in r²SCAN is typically 20 to 30% too narrow, by our tests."], "caution": "The crystal's structure or ground state is in some doubt; see the notes after the results.", "values": {"refractive_index_at_long_wavelengths": 1.67, "electronic_permittivity": 2.81, "refractive_index_at_589_nm": 1.69, "refractive_index_at_589_nm_by_polarisation": {"at 7° from c": 1.68, "nearly perpendicular to the bc plane": 1.69, "along b": 1.7}, "birefringence_at_long_wavelengths": 0.023, "birefringence_at_589_nm": 0.024, "abbe_number": 68, "onset_of_direct_absorption_at_1_per_μm_eV": 6.46, "onset_above_band_gap_eV": 0.95, "onset_of_direct_absorption_at_10_per_μm_eV": 7.28, "direct_absorption_at_589_nm_per_μm": 0, "efficiency_of_an_ideal_solar_cell_0.5_μm_thick_by_direct_absorption_percent": 0.0}, "structure": {"cell": {"a": 8.271, "b": 9.137, "c": 8.716, "beta": 112.96}, "sites": [["Zn", "4e", 0.0131, 0.1104, 0.3704], ["Zn", "4e", 0.2962, 0.1118, 0.0562], ["Zn", "4e", 0.4158, 0.7338, 0.0311], ["P", "4e", 0.1409, 0.614, 0.6793], ["P", "4e", 0.3574, 0.0599, 0.6915], ["O", "4e", 0.044, 0.181, 0.9228], ["O", "4e", 0.1285, 0.042, 0.2359], ["O", "4e", 0.1612, 0.0201, 0.603], ["O", "4e", 0.2213, 0.7255, 0.8188], ["O", "4e", 0.2517, 0.6009, 0.5725], ["O", "4e", 0.3953, 0.1836, 0.5905], ["O", "4e", 0.3943, 0.1143, 0.8702], ["O", "4e", 0.471, 0.5761, 0.1994]], "relaxed_in": "r²SCAN", "starting_structure": "a calculated one from the Materials Project"}, "ground_state": {"method": "r²SCAN", "program": "dft", "energy_above_hull_meV_per_atom": 9, "magnetic_order": "none"}, "notes_on_the_results": {"notes": ["Every transition is moved up by 1.33 eV, which makes the least direct gap 5.55 eV, as in HSE06. The band gap in HSE06 is 5.51 eV, and without phonons nothing is absorbed between the two.", "The transition across r²SCAN's least direct gap, at Γ, is forbidden or nearly so: its Kane energy 2|p|²/m is under 0.01 eV. The first transition at that point whose mean Kane energy is 1 eV or more lies 1.21 eV higher.", "Direct absorption that is under 1 per μm, but can still matter in a thick piece, begins at the least direct gap of 5.55 eV.", "Some polarisation reaches 1 per μm at 6.42 eV, and at 6.54 eV all of them do, a spread of 0.12 eV. The first polarisation lies at 38° from c and the last along b, 90° apart.", "The onsets share the error of HSE06's gap. In our tests on crystals other than halides to which it gave 4 to 6 eV, HSE06 missed 14 measured band gaps by 0.4 eV on average, nearly always too narrow, and 28 edges of absorption by as much, either way.", "The remaining notes are on the crystal's structure and ground state.", "The crystal lies 9 meV per atom above another structure of this formula, a measured one (COD 1534346) in space group C2/c."]}, "run_times": {"this_property": ["HSE06 single point with band energies (52 atoms, 8 k-points, bands at 5 k-points): 43 s on 16 vCPUs (AMD EPYC).", "r²SCAN single point with independent-particle optics (52 atoms, 36 k-points, 326 bands, k·p interpolation between the k-points): 65 s on 16 vCPUs (AMD EPYC).", "r²SCAN single point with independent-particle optics (52 atoms, 36 k-points, 1 k-point for the optics, 83 empty bands): 42 s on 16 vCPUs (AMD EPYC).", "Together these used 40 vCPU-minutes."]}}